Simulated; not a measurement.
{"formula": "PrAu2Si2", "space_group": "I4/mmm", "property": "optical response and colour of a metal", "method": {"name": "r²SCAN", "program": "our DFT code", "known_error": "In our tests on 21 metals, its reflectance near 633 nm missed the measured one by 4 percentage points in the median, but by 19 to 28 in copper, TiN and AuAl₂, and in an earlier test by 38 in VN."}, "notes": ["The spectrum is that of independent particles, without local fields or spin–orbit coupling. The free electrons' damping isn't calculated, but taken as 0.1 eV. The transitions between bands are smeared by 0.1 eV, and their lifetimes, which would smooth peaks and dips, are left out.", "A reflectance is a flat surface's at normal incidence, and the colour is that of its mirror reflection in daylight. They and ε are means over polarisations. The film is free-standing and has that mean ε, and the sunlight is AM1.5G. The sphere is far smaller than the wavelength, and a value for a range is a mean over photon energy. The dip is the lowest clear local minimum from 390 to 750 nm, and its place is only rough.", "r²SCAN puts the filled d bands of Au too high, so any transitions from them begin too low, in a true metal by some tenths of an eV. The 4f electrons of Pr are held in the core, so every transition from or to them is missing.", "The lowest plasmon is taken as the first energy at which ε₁ rises through zero with an ε₂ under 2, or under 5 if that zero is sharp. The strongest peak of energy loss can lie far higher. Over 8 eV ε₁ often grazes zero, so the plasmon can be many eV wide, and another zero could have counted. Its energy hasn't been tested against measurement.", "The remaining notes are on the crystal's structure and ground state.", "Pr is calculated as trivalent, with its 4f electrons held in the core, so their moment and levels are left out. Its PAW file is pslibrary's, regenerated with an added f projector that was set by agreement with VASP.", "The ground state's values with spin–orbit coupling are our DFT code's without it, plus the changes that VASP finds in r²SCAN, since our DFT code can't add it with our PAW files that hold 4f electrons in the core."], "structure": {"cell": {"a": 4.329, "c": 10.248}, "sites": [["Pr", "2a", 0, 0, 0], ["Au", "4d", 0, 0.5, 0.25], ["Si", "4e", 0, 0, 0.3853]], "relaxed_in": "r²SCAN", "starting_structure": "a measured one from the Crystallography Open Database"}, "values": {"unscreened_plasma_energy_of_free_electrons_eV": 5.19, "polarisation_of_plasmon_and_onset": "none, as they are those of the mean ε", "lowest_plasmon_eV": 14.75, "interband_onset_eV": null, "reflectance_percent": {"450 nm": 51, "550 nm": 49, "633 nm": 50, "650 nm": 50}, "permittivity_at_633_nm": {"ε1": 3.5, "ε2": 18}, "dip_in_reflectance": {"wavelength_nm": 550, "reflectance_percent": 49}, "interband_ε2": {"0.5 eV": 5.6, "0.75 eV": 21, "1 eV": 27, "1.25 eV": 26, "1.5 eV": 19, "2 eV": 18, "3 eV": 18, "5 eV": 6.6}, "colour_CIELAB": {"L*": 76, "a*": 1, "b*": -1, "C*": 2}, "sunlight_absorbed_by_an_opaque_piece_percent": 45, "daylight_through_a_10_nm_film_percent": 25, "width_of_hyperbolic_range_eV": 0.0, "absorption_of_a_small_sphere_in_water_um2_per_um3": {"400 to 700 nm": 13, "700 to 1350 nm": 6.1}, "mean_interband_ε2_from_800_to_2500_nm": 21}, "ground_state": {"method": "r²SCAN", "program": "our DFT code", "energy_above_hull_meV_per_atom": 0, "magnetic_order_without_4f_moments": "none"}, "repeats": [{"of": "a metal's optical spectrum", "report": ["Where the record gives no value, any figure that this repeat has for it isn't a value either.", "Optical spectrum by independent particles, in VASP with r²SCAN, on the structure that r²SCAN relaxed in our DFT code, without local fields or spin–orbit coupling. It takes from our DFT code what the highest bands add to ε₁. The free electrons' damping isn't calculated, but taken as 0.1 eV. VASP smears the transitions by 0.19 eV, against 0.1 in our DFT code, so more of the lowest ones' absorption can show at 0.5 eV.", "The free electrons' plasma energy is 5.07 eV (5.0 across c and 5.1 along c). The mean ε₁ first rises through zero at 1.04 eV, but with an ε₂ of 28 that is too damped to count as a plasmon. The lowest zero that is sharp, or has little loss, is the plasmon at 14.99 eV.", "The transitions between bands give a mean ε₂ of 8.9 at 0.5 eV, 26 at 1 eV, 18 at 2 eV, 17 at 3 eV and 6.8 at 5 eV. Up to 8 eV, it has a peak of 26 at 1.1 eV. It is already over 1 at 0.3 eV, the lowest energy that is looked at, so no onset is given. A clear window, in which it stays under 1 just above the plasmon, is looked for only where the plasmon lies under 5 eV.", "At 633 nm (1.96 eV) the mean ε is 4.8 + 18i, which carries no surface plasmon at this wavelength, so that the quality −ε₁/ε₂ counts as 0, and a flat surface reflects 49%, as a mean over polarisations. By axis it reflects 48% across c and 51% along c, a contrast of 3 points.", "It reflects 51% at 450 nm, 50% at 550 nm and 49% at 650 nm, with a dip to 48% at 667 nm. In daylight that is a lightness L* of 76, with a* = 1 (red is positive and green negative) and b* = −1 (yellow is positive and blue negative), for a chroma of 1.", "An opaque piece absorbs 45% of sunlight (AM1.5G), and a free film 10 nm thick, with its ε averaged over directions, would pass 24% of daylight.", "A sphere of it in water, far smaller than the wavelength, has a cross-section for absorption, in μm² for each μm³, of 13 from 400 to 700 nm and 6.1 from 700 to 1350 nm, as means over photon energy. It has no strong, clear peak between 0.5 and 5 eV, but rises to 71 by 5 eV. The sphere's plasmon needs ε₁ near −3.5 and a small ε₂.", "From 800 to 2500 nm the transitions between bands give a mean ε₂ of 22. Within that range their ε₂ is 8.9 at 0.5 eV, 20 at 0.75 eV, 26 at 1 eV, 26 at 1.25 eV and 21 at 1.5 eV.", "From 1.18 eV to 1.83 eV, ε₁ is negative for one polarisation and positive for another, and that is the widest of several such stretches. But to count as hyperbolic it has to be larger in size than ε₂ in both, and no such range is 0.05 eV wide. Within that stretch it comes nearest at 1.67 eV, where ε is 3.9 + 18i across c and −4.2 + 19i along c.", "These values are from the mean of the spectra on several k-meshes, whose plasma energies are 5.0, 5.1 and 5.1 eV.", "The f projector that our DFT code uses for Pr was set by agreement with VASP, so the two codes aren't wholly independent here."]}], "notes_on_the_results": {"notes": ["The free electrons' plasma energy is 5.19 eV (5.2 across c and 5.3 along c). The mean ε₁ first rises through zero at 1.53 eV, but with an ε₂ of 20 that is too damped to count as a plasmon. The lowest zero that is sharp, or has little loss, is the plasmon at 14.75 eV.", "Up to 8 eV, the mean ε₂ of the transitions between bands has a local peak of 27 at 1.1 eV. It is already over 1 at 0.3 eV, the lowest energy that is looked at, so no onset is given. A clear window, in which it stays under 1 just above the plasmon, is looked for only where the plasmon lies under 5 eV.", "At 633 nm, by axis, ε is 5.5 + 19i across c and −0.47 + 17i along c. Depending on the polarisation, it reflects 49% across c and 51% along c, a contrast of 2 points.", "The absorption of a small sphere of it in water has no strong, clear peak between 0.5 and 5 eV, but rises to 73 μm² per μm³ by 5 eV. The sphere's plasmon needs ε₁ near −3.5 and a small ε₂.", "From 1.41 eV to 2.02 eV, ε₁ is negative for one polarisation and positive for another, and that is the widest of several such stretches. But to count as hyperbolic it has to be larger in size than ε₂ in both, and no such range is 0.05 eV wide. Within that stretch it comes nearest at 1.60 eV, where ε is 3.7 + 18i across c and −4.4 + 22i along c."]}, "run_times": {"this_property": ["Our DFT code, r²SCAN single point with independent-particle optics (5 atoms, 600 k-points, 34 empty bands): 2.0 min on 4 vCPUs (AMD EPYC)."]}}